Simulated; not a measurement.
{"formula": "NiGe2", "space_group": "Fm-3m", "property": "relaxed structure and formation energy", "method": {"name": "r²SCAN", "program": "dft", "known_error": "On alloys and other crystals with few anions or none in our tests, it missed measured formation enthalpies by 0.05 eV per atom and volumes by 1.5% on average. Its competing phases and elements may have used one too. Put on one zero, their energies agreed within 0.13 meV per atom in nine of ten, but about one magnetic run in fifty ended in another state."}, "notes": ["A learned potential took the relaxation's first steps, and DFT finished it. No distortion of lower symmetry was looked for, except any that an order of spins or orbitals brings, so the crystal may be unstable against one.", "The hull is built from a list of measured and predicted phases of these elements, in the same method. Most of those were relaxed by a learned potential and then loosely by DFT, which in a few left the potential's cell as it was.", "In our tests the cohesive energies of 22 transition metals missed by 0.4 eV per atom on average, and a compound carries its elements' errors in proportion.", "The states at the Fermi level are averaged over about 0.1 eV.", "The formation energy is relative to ferromagnetic fcc Ni and diamond Ge."], "structure": {"cell": {"a": 5.682}, "sites": [["Ni", "4a", 0, 0, 0], ["Ge", "8c", 0.25, 0.25, 0.25]], "relaxed_in": "r²SCAN", "before_relaxation": {"source": "a calculated one from the Alexandria database", "space_group": "Fm-3m", "cell": {"a": 5.76}, "sites": [["Ni", "4a", 0, 0, 0], ["Ge", "8c", 0.25, 0.25, 0.25]]}}, "values": {"formation_energy_eV_per_atom": -0.113, "energy_above_hull_meV_per_atom": 63, "cohesive_energy_eV_per_atom": 4.25, "band_gap_eV": 0.0, "states_at_fermi_level_per_eV_per_atom": 0.34, "unenhanced_sommerfeld_coefficient_mJ_per_K2_per_mol_of_atoms": 0.8, "density_g_per_cm3": 7.39, "volume_Å3_per_atom": 15.29, "magnetic_order": "none", "dimensions_of_bonding": 3, "is_polar": false, "nearest_neighbours_Å": {"Ni–Ge": 2.46}, "neighbours": {"Ni": "8 Ge at 2.46 Å [cube]", "Ge": "4 Ni at 2.46 Å and 6 Ge at 2.84 Å"}, "lowest_mixture_of_other_formulas": [{"formula": "NiGe", "space_group": "Pnma", "share_of_atoms": 0.667, "formation_energy_eV_per_atom": -0.263, "structure_is_from": "the Materials Project"}, {"formula": "Ge", "share_of_atoms": 0.333}], "energy_above_that_mixture_meV_per_atom": 63}, "notes_on_the_results": {"notes": ["Another structure of this formula, one from the Materials Project in space group Cmce, lies 26 meV per atom above the crystal.", "The relaxed crystal is itself among the listed phases, one built by analogy with a form of NiSi₂.", "No lower state came from starting with parallel spins."]}, "run_times": {"relaxation_and_ground_state": ["The learned potential PET-OMat, first guess at the structure, which DFT may not use (3 atoms): 8 s on 4 vCPUs (AMD EPYC).", "r²SCAN single point, 4 runs (3 atoms): from 5 s (9×9×9 k-mesh, light settings) to 7 s (9×9×9 k-mesh, spin-polarised, light settings) on 4 vCPUs (Intel Xeon), summing to 25 s.", "r²SCAN relaxation, 2 runs (3 atoms, 5 steps): 7 s (9×9×9 k-mesh) and 13 s (17×17×17 k-mesh) on 4 vCPUs (AMD EPYC).", "r²SCAN single point with band energies (3 atoms, 1,024 k-points, bands at 145 k-points): 7 s on 4 vCPUs (Intel Xeon).", "Together these used 4.0 vCPU-minutes."]}}